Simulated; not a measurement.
{"formula": "RbCuAuBr6", "space_group": "P1", "property": "orbital make-up of the electronic states", "method": {"name": "r²SCAN+U+rVV10 (U = 3 eV on Cu), with Löwdin's projections of the states", "program": "our DFT code", "known_error": "In our tests on eleven compounds of Cr to Ni, VASP's U, which acts on other orbitals than our DFT code's, gave the d states 1 to 9 points more of the valence edge, in one made the lowest empty state another band's, and moved the d states' centre up by up to 0.4 eV and the anion's p down by up to 0.6 in the five where those were compared, while another choice of orbitals often changes a share by 10 to 60% of itself."}, "notes": ["Our DFT code projects the states on free atoms' orbitals, made orthogonal by Löwdin's method, and our own script averages over energy, so counts and shares are approximate.", "A shell's centre is the mean energy of the middle 80% of its filled states, over all its element's atoms, and its marks are the means around their 10% and 90% points. Its count includes its share of the bonds, so a formally empty shell has one too.", "Energies are from the valence-band top, and states are counted down to −12 eV, or −17 for Rb 4p and Br 4p. A shell may have gaps between its marks, so its centre is a mean and needn't be a level. Weight in a distant band can pull a mark far out, and the centre too.", "The U lowers the filled states of the shell that it acts on and raises the empty ones, so these figures depend on its size.", "The shares of the highest filled and the lowest empty state are means over any states that are degenerate with them. Those within 0.3 eV can differ, since a flatter band nearby can outweigh that state.", "The rest of the states lies in shells that aren't named, such as most elements' outer s, or in no orbital, as between the atoms. Most metals' empty p shells aren't projected on, so their neighbours' counts and shares take in part of that weight.", "These states are calculated without spin–orbit coupling, which would split Au 5d, Br 4p and Rb 4p.", "The remaining notes are on the crystal's structure and ground state.", "In our tests on five chlorides and bromides, the gap in r²SCAN with a U was up to 1.5 eV too narrow.", "r²SCAN+U+rVV10 can choose the wrong magnetic order, or give one to a crystal that really has none.", "Where Cu is beyond divalent, the gap and the moments can be false: r²SCAN with a U gave both to LaCuO₃, whose films are paramagnetic metals (Wang et al., arXiv:2504.07369, 2025)."], "caution": "The crystal's structure or ground state is in some doubt; see the notes after the results.", "structure": {"cell": {"a": 5.914, "b": 6.236, "c": 8.275, "alpha": 92.13, "beta": 93.06, "gamma": 111.51}, "sites": [["Rb", "1a", 0, 0, 0], ["Cu", "1a", 0.7675, 0.4513, 0.2463], ["Au", "1a", 0.4308, 0.5237, 0.5668], ["Br", "1a", 0.1794, 0.5965, 0.1866], ["Br", "1a", 0.4293, 0.1924, 0.3863], ["Br", "1a", 0.4595, 0.8498, 0.7489], ["Br", "1a", 0.6073, 0.329, -0.0223], ["Br", "1a", 0.8257, 0.7471, 0.4597], ["Br", "1a", 1.0349, 0.3047, 0.6595]], "relaxed_in": "r²SCAN+U+rVV10 (U = 3 eV on Cu)", "starting_structure": "a calculated one from the Alexandria database"}, "values": {"filled_shells": {"Rb 4p": {"electrons_per_atom": 6.0, "centre_eV": -9.53, "lower_mark_eV": -9.6, "upper_mark_eV": -9.5}, "Cu 3d": {"electrons_per_atom": 9.5, "centre_eV": -3.42, "lower_mark_eV": -4.6, "upper_mark_eV": -1.8}, "Au 5d": {"electrons_per_atom": 9.2, "centre_eV": -3.98, "lower_mark_eV": -5.6, "upper_mark_eV": -1.7}, "Br 4p": {"electrons_per_atom": 5.4, "centre_eV": -1.8, "lower_mark_eV": -4.5, "upper_mark_eV": -0.4}}, "shares_within_0.3_eV_of_the_valence_band_top_percent": {"Br 4p": 92, "Cu 3d": 5, "Au 5d": 2, "the rest": 1}, "shares_within_0.3_eV_of_the_conduction_band_bottom_percent": {"Br 4p": 57, "Cu 3d": 39, "Au 5d": 2, "the rest": 3}, "shares_of_the_highest_filled_state_percent": {"Br 4p": 91, "Cu 3d": 6, "Au 5d": 1, "the rest": 1}, "shares_of_the_lowest_empty_state_percent": {"Br 4p": 56, "Cu 3d": 38, "Au 5d": 3, "the rest": 3}, "other_spins_edge_below_the_valence_band_top_eV": 0.12, "other_spins_edge_above_the_conduction_band_bottom_eV": 0.39, "top_and_bottom_have_opposite_spins": true}, "ground_state": {"method": "r²SCAN+U+rVV10", "program": "our DFT code", "energy_above_hull_meV_per_atom": 72, "magnetic_order": "ferromagnetic", "kind_of_order_is_decided_in_this_method": false}, "notes_on_the_results": {"notes": ["The highest energy at which Rb 4p holds most of the states is −9.45 eV, and the next band begins 3.70 eV above that.", "The remaining notes are on the crystal's structure and ground state.", "The crystal's relaxation moved far from the starting structure.", "The magnetic order is undecided, since the lowest states are too close to rank with confidence.", "The gap depends on the order: in r²SCAN+U+rVV10 and on the same k-points, another state, with opposed spins and no net moment, has a gap that is 0.07 eV wider.", "The electrons with a U may settle in several states, and this is the lowest that a search found in this cell."]}, "run_times": {"this_property": ["Our DFT code, r²SCAN+U+rVV10 single point with density of states (9 atoms, 120 k-points, 700-point k-mesh for the density of states, spin-polarised): 3.6 min on 16 vCPUs (Intel Xeon)."]}}